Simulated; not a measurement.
{"formula": "C8H10N4O2", "space_group": "P2_1/c", "property": "band gap", "method": {"name": "HSE06, without phonons or spin–orbit coupling, but for the values that name the coupling", "program": "dft", "known_error": ""}, "notes": ["HSE06's band edges were sought on its k-mesh, at points where the ground state's bands lie at or near their edges, and where its own levels pointed to a narrower gap. So a place that symmetry doesn't fix is usually taken from those bands, and is only rough.", "Coordinates of k are in the reciprocal axes of the conventional cell."], "values": {"band_gap_eV": 3.43, "gap_type": "indirect", "valence_top_at": "near k = (0, 0.43, 0)", "conduction_bottom_at": "near k = (0.5, 0.45, −0.01)", "least_direct_gap_eV": 3.56, "least_direct_gap_at": "near k = (0.4, 0.43, 0)", "band_gap_with_spin_orbit_eV": 3.43}, "structure": {"cell": {"a": 8.345, "b": 4.943, "c": 10.39, "beta": 109.51}, "sites": [["C", "4e", 0.0158, 0.1645, 0.3969], ["C", "4e", 0.1188, 0.7013, 0.0552], ["C", "4e", 0.1367, 0.5379, 0.9513], ["C", "4e", 0.2789, 0.5787, 0.8992], ["H", "4e", 0.0244, 0.2933, 0.315], ["H", "4e", 0.2103, 0.6415, 0.6003], ["H", "4e", 0.2799, 0.194, 0.8313], ["H", "4e", 0.423, 0.0932, 0.2999], ["H", "4e", 0.4305, 0.0458, 0.0681], ["O", "4e", 0.495, 0.6849, 0.3729], ["N", "4e", 0.3121, 0.1128, 0.3186], ["N", "4e", 0.3611, 0.6932, 0.4283]], "relaxed_in": "r²SCAN+rVV10", "starting_structure": "a measured one from the Crystallography Open Database"}, "ground_state": {"method": "r²SCAN+rVV10", "program": "dft", "energy_above_hull_meV_per_atom": 283, "band_gap_eV": 2.55, "magnetic_order": "none"}, "notes_on_the_results": {"notes": ["Spin–orbit coupling doesn't change the gap in r²SCAN on this structure, and so is taken not to change HSE06's.", "The remaining notes are on the crystal's structure and ground state.", "Its volume ends 6% smaller than in the measured structure from which it began. The calculation leaves out thermal and zero-point expansion."]}, "run_times": {"this_property": ["HSE06 single point with band energies (48 atoms, 45 k-points, bands at 10 k-points): 45 s on 16 vCPUs (AMD EPYC).", "r²SCAN single point, 2 runs (48 atoms): 7 s (32 k-points) and 10 s (96 k-points) on 16 vCPUs (AMD EPYC).", "r²SCAN single point with band energies, 3 runs (48 atoms, 32 k-points): from 9 s (bands at 34 k-points) to 15 s (bands at 79 k-points) on 16 vCPUs, summing to 38 s.", "r²SCAN+SOC single point with band energies (48 atoms, 32 k-points, with a search for the band edges over many further k-points): 32 s on 16 vCPUs (Intel Xeon).", "Together these used 35 vCPU-minutes.", "Of these, the runs added for a study of the band edges with spin–orbit coupling (methods run: r²SCAN, r²SCAN+SOC) used 23 vCPU-minutes.", "A calculation may also rest on runs that weren't added for it."]}}